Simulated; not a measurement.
{"series": "Capture at the levels of Sr_Hf–W_Hf in Hf₀.₅Zr₀.₅O₂ in hafnia's polar orthorhombic form, with Hf and Zr in alternate (001) planes", "what_changes": "the charge", "about": "These values are gathered from the members' own records, and the series may have further members that aren't given here. A pair of members is compared in the methods that have both. The methods disagree on it if two put it in opposite orders, each by more than any stated margin, and it's otherwise too close to tell if one is within that margin. Signs are counted likewise. A percentage is null where the mean size is within the margin. Agreement between methods doesn't show that they're right.", "quantities": [{"quantity": "the level above the valence band, in eV", "methods_and_checks": ["DFT, in supercells of 120 to 224 sites, with the screened hybrid HSE06, r²SCAN with 1/ε∞ of exact exchange (DD-r²SCAN), the middle-range hybrid HISS and plain r²SCAN. Each has its own band edges and its own curves, along the line between the two charges' minima. A small v is a vacancy. HSE06's levels passed their lab check, missing 55 measured ones, mostly in Si, Ge and GaN, by 0.13 eV on average (10% of the gap), while HISS's and r²SCAN's failed it. HSE06's differences within a host missed by 0.14 eV, nearly their own mean size, its only three in oxides were about 0.4 eV too shallow, and no gate oxide or silicon nitride was checked."], "members": [{"member": "(+3/+2)", "note": "Its own record has further notes. It's outside the gap in r²SCAN.", "HSE06": 0.44, "DD-r²SCAN": 0.78, "HISS": 0.84}, {"member": "(+2/+1)", "note": "+1 is never the stable charge. Its own record has further notes.", "HSE06": 1.17, "DD-r²SCAN": 1.34, "HISS": 1.73, "r²SCAN": 0.14}, {"member": "(+1/0)", "note": "+1 is never the stable charge.", "HSE06": 0.8, "DD-r²SCAN": 1.17, "HISS": 1.26, "r²SCAN": 0.16}, {"member": "(0/-1)", "HSE06": 3.44, "DD-r²SCAN": 3.71, "HISS": 3.81, "r²SCAN": 2.81}, {"member": "(-2/-3)", "note": "Its own record has further notes.", "HSE06": 4.89, "DD-r²SCAN": 5.24, "HISS": 5.54, "r²SCAN": 4.15}]}, {"quantity": "the mean of the two charges' relaxation energies, in eV", "methods_and_checks": ["DFT, in supercells of 120 to 224 sites, with the screened hybrid HSE06, r²SCAN with 1/ε∞ of exact exchange (DD-r²SCAN), the middle-range hybrid HISS and plain r²SCAN. Each has its own band edges and its own curves, along the line between the two charges' minima. A small v is a vacancy. These missed their lab check: 20 in HSE06, mostly in GaN, were too large by 0.17 eV on average (53% of their mean), as an offset and not a factor, though changes within a host were good to 28%."], "members": [{"member": "(+3/+2)", "note": "Its own record has further notes. HSE06's, DD-r²SCAN's and r²SCAN's rest on an extended curve.", "HSE06": 1.41, "DD-r²SCAN": 1.45, "HISS": 1.57}, {"member": "(+2/+1)", "note": "+1 is never the stable charge. Its own record has further notes. HSE06's, DD-r²SCAN's and HISS's rest on an extended curve."}, {"member": "(+1/0)", "note": "+1 is never the stable charge. HSE06's, DD-r²SCAN's and r²SCAN's rest on an extended curve.", "HSE06": 1.45, "DD-r²SCAN": 1.51, "r²SCAN": 1.16}, {"member": "(0/-1)", "HSE06": 0.97, "HISS": 1.06, "r²SCAN": 0.87}, {"member": "(-2/-3)", "note": "Its own record has further notes. HSE06's, DD-r²SCAN's and r²SCAN's rest on an extended curve.", "HSE06": 1.26, "DD-r²SCAN": 1.32, "r²SCAN": 1.12}]}, {"quantity": "the classical barrier to capturing an electron, in eV, where the level is in the gap and the curves give one under 2.5", "methods_and_checks": ["DFT, in supercells of 120 to 224 sites, with the screened hybrid HSE06, r²SCAN with 1/ε∞ of exact exchange (DD-r²SCAN), the middle-range hybrid HISS and plain r²SCAN. Each has its own band edges and its own curves, along the line between the two charges' minima. A small v is a vacancy. These missed their lab check: half of 16 in HSE06 were 0.12 to 2.3 eV where the measured activation energy is under 0.09, so a high one doesn't show that the real capture is slow."], "members": [{"member": "(+3/+2)", "note": "Its own record has further notes. HSE06's, DD-r²SCAN's and HISS's rest on an extended curve."}, {"member": "(+2/+1)", "note": "+1 is never the stable charge. Its own record has further notes. HSE06's, DD-r²SCAN's and HISS's rest on an extended curve.", "HSE06": 0.02, "DD-r²SCAN": 0.09, "HISS": 0.0}, {"member": "(+1/0)", "note": "+1 is never the stable charge. HSE06's, DD-r²SCAN's and r²SCAN's rest on an extended curve."}, {"member": "(0/-1)", "note": "HSE06's, DD-r²SCAN's and HISS's rest on an extended curve."}, {"member": "(-2/-3)", "note": "Its own record has further notes. HSE06's, DD-r²SCAN's and r²SCAN's rest on an extended curve.", "HSE06": 0.08, "DD-r²SCAN": 0.02, "HISS": 0.05}]}, {"quantity": "the classical barrier to capturing a hole, in eV, where the level is in the gap and the curves give one under 2.5", "methods_and_checks": ["DFT, in supercells of 120 to 224 sites, with the screened hybrid HSE06, r²SCAN with 1/ε∞ of exact exchange (DD-r²SCAN), the middle-range hybrid HISS and plain r²SCAN. Each has its own band edges and its own curves, along the line between the two charges' minima. A small v is a vacancy. These missed their lab check: half of 16 in HSE06 were 0.12 to 2.3 eV where the measured activation energy is under 0.09, so a high one doesn't show that the real capture is slow."], "members": [{"member": "(+3/+2)", "note": "Its own record has further notes. DD-r²SCAN's rests on an extended curve.", "DD-r²SCAN": 0.05, "HISS": 0.06}, {"member": "(+2/+1)", "note": "+1 is never the stable charge. Its own record has further notes. HSE06's, DD-r²SCAN's and HISS's rest on an extended curve."}, {"member": "(+1/0)", "note": "+1 is never the stable charge. HSE06's, DD-r²SCAN's and r²SCAN's rest on an extended curve.", "HSE06": 0.05, "DD-r²SCAN": 0.01, "HISS": 0.01}, {"member": "(0/-1)"}, {"member": "(-2/-3)", "note": "Its own record has further notes. HSE06's is over 2.5."}]}]}